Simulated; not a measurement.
{"formula": "Ca2Pd4AuAs3", "space_group": "P-4m2", "property": "Bader charges", "method": {"name": "r²SCAN, with Bader's analysis of the density", "program": "our DFT code", "known_error": "In our tests on over 100 crystals, our DFT code's and VASP's mean charges of an element differed by 0.01 e in the median, and by about 0.3 e at most, in perchlorates, where our DFT code's match a calculation with all the electrons."}, "notes": ["Sites are numbered by element in the order of the structure's list, and are given only where an element's atoms differ by 0.05 e or more.", "A Bader charge is not an oxidation state: in a salt it's usually smaller, and in an alloy it also counts how the atoms share the space.", "Our own script averages the atoms' charges, and gives any maximum of the density on a bond between two like atoms of a non-metal or metalloid to those atoms.", "Electrons between the atoms, as in an electride, count as an atom's unless the density has a maximum there.", "The values leave out spin–orbit coupling."], "structure": {"cell": {"a": 4.248, "c": 10.66}, "sites": [["Ca", "2g", 0, 0.5, 0.2503], ["Pd", "1a", 0, 0, 0], ["Pd", "1b", 0.5, 0.5, 0], ["Pd", "2g", 0, 0.5, 0.6487], ["Au", "1c", 0.5, 0.5, 0.5], ["As", "1d", 0, 0, 0.5], ["As", "2g", 0, 0.5, 0.871]], "relaxed_in": "r²SCAN", "starting_structure": "a calculated one from the Alexandria database"}, "values": {"mean_charges_e": {"Ca": 1.47, "Pd": -0.39, "Au": -0.43, "As": -0.31}, "charges_of_unlike_sites_e": {"Pd1": -0.3, "Pd2": -0.3, "Pd3": -0.48, "As1": -0.26, "As2": -0.34}, "mean_basin_volumes_Å3": {"Ca": 14.0, "Pd": 20.1, "Au": 22.2, "As": 20.6}}, "ground_state": {"method": "r²SCAN", "program": "our DFT code", "energy_above_hull_meV_per_atom": 93, "magnetic_order": "none"}, "run_times": {"this_property": ["Our DFT code, r²SCAN single point with Bader charges (10 atoms, 432 k-points): 74 s on 4 vCPUs (Intel Xeon)."]}}